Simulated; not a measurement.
{"formula": "FeNi9Si2", "space_group": "P4/mmm", "property": "optical response and colour of a metal", "method": {"name": "r²SCAN", "program": "dft", "known_error": "In our tests on 21 metals, its reflectance near 633 nm missed the measured one by 4 percentage points in the median, but by 19 to 28 in copper, TiN and AuAl₂, and in an earlier test by 38 in VN."}, "notes": ["The spectrum is that of independent particles, without local fields or spin–orbit coupling. The free electrons' damping isn't calculated, but taken as 0.1 eV. The transitions between bands are smeared by 0.1 eV, and their lifetimes, which would smooth peaks and dips, are left out.", "A reflectance is a flat surface's at normal incidence, and the colour is that of its mirror reflection in daylight. They and ε are means over polarisations. The film is free-standing and has that mean ε, and the sunlight is AM1.5G. The sphere is far smaller than the wavelength, and a value for a range is a mean over photon energy.", "These are the figures of the magnetic order that is given, and can change much with that order. The plasma energy and colour can be far off if the moments are false.", "The lowest plasmon is taken as the first energy at which ε₁ rises through zero with an ε₂ under 2, or under 5 if that zero is sharp. The strongest peak of energy loss can lie far higher. Over 8 eV ε₁ often grazes zero, so the plasmon can be many eV wide, and another zero could have counted. Its energy hasn't been tested against measurement.", "The remaining notes are on the crystal's structure and ground state.", "r²SCAN puts the magnetic metals Cr, Fe and Co too low in energy beside many of their compounds, so one that has been made can seem unstable, most of all where that element is among its competing phases.", "r²SCAN can give a metal moments that are too large, or that the real one lacks, and can choose the wrong order."], "caution": "The crystal's structure or ground state is in some doubt; see the notes after the results.", "structure": {"cell": {"a": 3.49, "c": 10.41}, "sites": [["Fe", "1a", 0, 0, 0], ["Ni", "1c", 0.5, 0.5, 0], ["Ni", "2e", 0, 0.5, 0.5], ["Ni", "2h", 0.5, 0.5, 0.3356], ["Ni", "4i", 0, 0.5, 0.1694], ["Si", "2g", 0, 0, 0.3346]], "relaxed_in": "r²SCAN", "starting_structure": "a calculated one from the Alexandria database"}, "values": {"unscreened_plasma_energy_of_free_electrons_eV": 2.74, "least_unscreened_plasma_energy_over_polarisations_eV": 2.33, "polarisation_of_plasmon_and_onset": "across c", "lowest_plasmon_eV": 19.23, "interband_onset_eV": null, "reflectance_percent": {"450 nm": 63, "550 nm": 68, "633 nm": 69, "650 nm": 69}, "permittivity_at_633_nm": {"ε1": -14, "ε2": 31}, "interband_ε2": {"0.5 eV": 47, "0.75 eV": 67, "1 eV": 72, "1.25 eV": 66, "1.5 eV": 47, "2 eV": 29, "3 eV": 11, "5 eV": 6.4}, "plasmonic_quality_−ε1/ε2_at_633_nm": 0.45, "colour_CIELAB": {"L*": 86, "a*": 0, "b*": 4, "C*": 4}, "sunlight_absorbed_by_an_opaque_piece_percent": 32, "daylight_through_a_10_nm_film_percent": 17, "width_of_hyperbolic_range_eV": 0.0, "absorption_of_a_small_sphere_in_water_um2_per_um3": {"400 to 700 nm": 14, "700 to 1350 nm": 2.7}, "mean_interband_ε2_from_800_to_2500_nm": 63}, "ground_state": {"method": "r²SCAN", "program": "dft", "energy_above_hull_meV_per_atom": 15, "magnetic_order": "ferromagnetic", "kind_of_order_is_decided_in_this_method": false}, "notes_on_the_results": {"notes": ["The free electrons' plasma energy is 2.74 eV (2.9 across c and 2.3 along c). The plasmon is given for light polarised across c, where the crystal conducts best. That polarisation's ε₁ first rises through zero at 0.37 eV, but with an ε₂ of 64 that is too damped to count as a plasmon. The lowest zero that is sharp, or has little loss, is the plasmon at 19.23 eV.", "Up to 8 eV, the mean ε₂ of the transitions between bands has a local peak of 76 at 0.9 eV. For light polarised across c, the ε₂ of the transitions between bands is already over 1 at 0.3 eV, the lowest energy that is looked at, so no onset is given. A clear window, in which it stays under 1 just above the plasmon, is looked for only where the plasmon lies under 5 eV.", "At 633 nm, depending on the polarisation, it reflects 70% across c and 67% along c, a contrast of 3 points.", "The absorption of a small sphere of it in water has no strong, clear peak between 0.5 and 5 eV, but rises to 64 μm² per μm³ by 5 eV. The sphere's plasmon needs ε₁ near −3.5 and a small ε₂.", "From 4.98 eV to 5.28 eV, ε₁ is negative for one polarisation and positive for another, and that is the widest of several such stretches. But to count as hyperbolic it has to be larger in size than ε₂ in both, and no such range is 0.05 eV wide. Within that stretch it comes nearest at 5.17 eV, where ε is 0.23 + 6.3i across c and −0.22 + 6.5i along c.", "The remaining notes are on the crystal's structure and ground state.", "The magnetic order is undecided, since the lowest states are too close to rank with confidence."]}, "run_times": {"this_property": ["r²SCAN single point with independent-particle optics (12 atoms, 784 k-points, 196-point k-mesh for the optics, 191 bands, k·p interpolation between the k-points, spin-polarised): 74 s on 16 vCPUs (AMD EPYC)."]}}